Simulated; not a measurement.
{"formula": "Ca3Co4Sn13", "space_group": "Pm-3n", "property": "Mössbauer parameters", "of": {"nucleus": "119Sn"}, "method": {"name": "r²SCAN", "program": "dft", "known_error": "In our tests its isomer shifts missed 27 measured ones by 0.12 mm/s on average, and its splittings were typically a quarter off, and too large for tin(II)."}, "notes": ["The parameters are for atoms at rest. Velocities are for the γ ray of 23.87 keV. The splitting has the sign of eQVzz, for the excited level's tabulated quadrupole moment Q of −132 mb (Stone, IAEA, INDC(NDS)-0833, 2021). A site's number counts its element's sites in the structure's order.", "The isomer shift is against CaSnO₃ or SnO₂, from the density at the nucleus by a straight line that is fitted to the measured shifts of 27 sites. How well it ranks similar crystals hasn't been tested.", "Spin–orbit coupling is left out, which can move the gradients at and beside Sn. In our tests it moved some heavy elements' by next to nothing, and Bi's in Bi₂Se₃ by over half.", "The remaining notes are on the crystal's structure and ground state.", "r²SCAN puts the magnetic metals Cr, Fe and Co too low in energy beside many of their compounds, so one that has been made can seem unstable, most of all where that element is among its competing phases. r²SCAN puts grey tin, the reference for Sn, about 0.1 eV per atom too far below white tin, the metal (against the real difference in Mehl et al., arXiv:2010.07168). So a metal's formation energy can be about 0.1 eV too high for each Sn atom, as our fit to measured intermetallics also finds, with a wide scatter. That changes its energy above the hull only where elemental Sn is a competing phase."], "values": {"sites": {"Sn1": {"isomer_shift_mm_per_s": 2.67, "quadrupole_splitting_mm_per_s": 0}, "Sn2": {"isomer_shift_mm_per_s": 2.2, "quadrupole_splitting_mm_per_s": -1.97, "Vzz_1e21_V_per_m2": 22.0, "asymmetry": 0.71, "Vzz_axis": "at 88° to its shortest bond (to Co)"}}, "mean_isomer_shift_mm_per_s": 2.23}, "structure": {"cell": {"a": 9.565}, "sites": [["Ca", "6c", 0.25, 0, 0.5], ["Co", "8e", 0.25, 0.25, 0.25], ["Sn", "2a", 0, 0, 0], ["Sn", "24k", 0, 0.1585, 0.3004]], "relaxed_in": "r²SCAN", "starting_structure": "a calculated one from the Materials Project"}, "ground_state": {"method": "r²SCAN", "program": "dft", "energy_above_hull_meV_per_atom": 53, "magnetic_order": "none"}, "notes_on_the_results": {"notes": ["By Löwdin's projections, Sn1's valence shell holds 1.61 s and 2.37 p electrons; Sn2's valence shell holds 1.50 s and 2.67 p electrons, of which the p orbital along the axis of Vzz holds 0.73 electrons, and the two across it 0.97 each on average. These counts move charge from anions to cations, so they compare only between sites with like neighbours, and to about 0.03 electron. In our tests such counts followed large changes of a gradient, but not always those of about 10%. In a few test crystals an s electron was worth about +3.6 mm/s of shift, and a p electron −0.4."]}, "run_times": {"this_property": ["r²SCAN single point with electric field gradients, 2 runs (40 atoms): 24 s (54 k-points) and 34 s (128 k-points) on 16 vCPUs (AMD EPYC).", "r²SCAN single point (40 atoms, 108 k-points): 50 s on 16 vCPUs (AMD EPYC).", "Together these used 29 vCPU-minutes."]}}